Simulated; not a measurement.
{"formula": "La2Ag3Ga", "space_group": "Pmm2", "property": "Bader charges", "method": {"name": "r²SCAN, with Bader's analysis of the density", "program": "our DFT code", "known_error": "In our tests on over 100 crystals, our DFT code's and VASP's mean charges of an element differed by 0.01 e in the median, and by about 0.3 e at most, in perchlorates, where our DFT code's match a calculation with all the electrons."}, "notes": ["Sites are numbered by element in the order of the structure's list, and are given only where an element's atoms differ by 0.05 e or more.", "A Bader charge is not an oxidation state: in a salt it's usually smaller, and in an alloy it also counts how the atoms share the space.", "Our own script averages the atoms' charges, and gives any maximum of the density on a bond between two like atoms of a non-metal or metalloid to those atoms.", "Electrons between the atoms, as in an electride, count as an atom's unless the density has a maximum there."], "values": {"mean_charges_e": {"La": 1.46, "Ag": -0.76, "Ga": -0.63}, "charges_of_unlike_sites_e": {"Ag1": -0.81, "Ag2": -0.75, "Ag3": -0.74}, "mean_basin_volumes_Å3": {"La": 23.4, "Ag": 25.2, "Ga": 23.4}}, "structure": {"cell": {"a": 3.733, "b": 4.691, "c": 8.334}, "sites": [["La", "1a", 0, 0, 0], ["La", "1b", 0, 0.5, 0.4938], ["Ag", "1c", 0.5, 0, 0.3229], ["Ag", "1c", 0.5, 0, 0.659], ["Ag", "1d", 0.5, 0.5, 0.8402], ["Ga", "1d", 0.5, 0.5, 0.1669]], "relaxed_in": "r²SCAN", "starting_structure": "a calculated one from the Alexandria database"}, "ground_state": {"method": "r²SCAN", "program": "our DFT code", "energy_above_hull_meV_per_atom": 23, "magnetic_order": "none"}, "run_times": {"this_property": ["Our DFT code, r²SCAN single point with Bader charges (6 atoms, 594 k-points): 58 s on 4 vCPUs (AMD EPYC)."]}}